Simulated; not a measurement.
{"formula": "CuZn", "space_group": "Pnma", "property": "orbital make-up of the electronic states", "method": {"name": "r²SCAN, with Löwdin's projections of the states", "program": "our DFT code", "known_error": "In our tests on 61 crystals, our DFT code and VASP agreed within 0.05 eV on a centre and 1 point on a share nine times in ten, but another choice of orbitals often changes a share by 10 to 60% of itself, and typically moves a centre by 0.1 eV, or by 0.3 for an early metal's d and 0.7 for a metal's p."}, "notes": ["Our DFT code projects the states on free atoms' orbitals, made orthogonal by Löwdin's method, and our own script averages over energy, so counts and shares are approximate.", "A shell's centre is the mean energy of the middle 80% of its filled states, over all its element's atoms, and its marks are the means around their 10% and 90% points. Its count includes its share of the bonds, so a formally empty shell has one too.", "In our tests against measurement (in arXiv:1505.05245 and arXiv:2007.11150), r²SCAN put the d states of Zn and Cd 1.6 to 3.2 eV too high.", "Energies are from the Fermi level, and states are counted down to −12 eV, or −17 for Zn 3d. A shell may have gaps between its marks, so its centre is a mean and needn't be a level. Weight in a distant band can pull a mark far out, and the centre too.", "Densities of states are of both spins, and are converged to about 5%, except beside narrow peaks and in dips. Those at the Fermi level are averaged over about 0.1 eV, so beside a steep edge they take in its tail."], "caution": "Some of these results are doubtful; see the notes after them.", "values": {"filled_shells": {"Cu 3d": {"electrons_per_atom": 9.8, "centre_eV": -3.34, "lower_mark_eV": -4.5, "upper_mark_eV": -2.4}, "Zn 3d": {"electrons_per_atom": 10.0, "centre_eV": -7.77, "lower_mark_eV": -8.3, "upper_mark_eV": -7.1}}, "states_at_the_fermi_level_per_eV_per_atom": 0.28, "mean_states_per_eV_per_atom_in_ranges_from_the_fermi_level": {"−1.5 to 0 eV": 0.3, "−0.3 to 0 eV": 0.3, "0 to 0.3 eV": 0.27, "0 to 1.5 eV": 0.22}, "shares_at_the_fermi_level_percent": {"Cu 3d": 15, "Zn 3d": 2, "the rest": 84}, "states_at_the_fermi_level_per_eV_per_atom_of_its_element": {"Cu 3d": 0.084, "Zn 3d": 0.009}}, "structure": {"cell": {"a": 4.583, "b": 4.223, "c": 5.144}, "sites": [["Cu", "4c", 0.0874, 0.25, 0.1261], ["Zn", "4c", 0.0953, 0.25, 0.6242]], "relaxed_in": "r²SCAN", "starting_structure": "a calculated one from the Alexandria database"}, "ground_state": {"method": "r²SCAN", "program": "our DFT code", "energy_above_hull_meV_per_atom": 9, "magnetic_order": "none"}, "notes_on_the_results": {"notes": ["Within 1.5 eV of the Fermi level the density of states, per eV and atom and averaged over about 0.1 eV, is highest (0.35) at the lower end of that range. Within 1.5 eV of the Fermi level it is lowest (0.18) at the upper end of that range.", "The rest of the states lies in shells that aren't named, such as most elements' outer s, or in no orbital, as between the atoms. At the Fermi level it is so large that the named shells are a poor description. Most metals' empty p shells aren't projected on, so their neighbours' counts and shares take in part of that weight.", "The remaining notes are on the crystal's structure and ground state.", "Another structure of this formula, a measured one (COD 9008814) in space group Pm-3m, lies 7 meV per atom below the crystal."]}, "run_times": {"this_property": ["Our DFT code, r²SCAN single point with density of states (8 atoms, 504 k-points, 2,912-point k-mesh for the density of states): 19 s on 16 vCPUs (Intel Xeon)."]}}